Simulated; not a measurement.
{"material": "ZrO2 with Al on 6.25% of the cation sites and compensating vacancies on 1.56% of the O sites, as a (001) film at +3% biaxial strain", "series": ["Fluorite oxides with 2 Al on cation sites and 1 anion vacancy, in a cell of 32 formula units, as a (001) film at +3% strain: the host changes", "ZrO2 with 2 Al on cation sites and 1 anion vacancy, in a cell of 32 formula units, as a (001) film: the strain changes", "ZrO2 with 2 X on cation sites and 1 anion vacancy, in a cell of 32 formula units, as a (001) film at +3% strain: the element X changes"], "method": "Plane-wave PAW DFT in our DFT code, with static nuclei, in a neutral periodic cell of 32 formula units, Zr30Al2O63. Structures were searched with the learned potential PET-MAD, which also proposed the steps, and relaxed on r²SCAN+rVV10's forces at the k-point (¼, ¼, ¼). Values in r²SCAN, PBEsol and LDA are each relaxed again in that functional, on its own lattice, and HSE06's are single points on the r²SCAN+rVV10 structures. Energies, gaps and charges are taken on four k-points that include Γ, after a search for lower electronic states, which also tries spin in the main method, and in the others if the gap is narrow. A gap is between the last filled and the first empty level there, a defect's included. The smooth cutoff is centred at 570 eV, or 510 eV in HSE06. The film is a bulk cell with no surfaces, whose plane is held at this strain from the same composition's stress-free polar phase (positive is tensile). It can stretch and shear out of that plane. The polar phase's long axis is a, its polar and spacer layers alternate along b, and its polar axis is c. Space groups are those of the pure oxides. Each phase was tested for a plateau by relaxing its atoms further, towards 0.001 eV/Å, and then its cell if they moved, and any fall of over 0.5 meV per formula unit was kept. The cations are in one fixed quasi-random arrangement. Coordinations are Hoppe's effective ones, with their weighted bond lengths. PET-MAD tried each compensating vacancy or guest anion on each site in turn, separately in each stress-free phase. The search for the tetragonal phase leans against forms in which Hf and Zr lose their eighth bond, and of two searches for a sevenfold phase, one that keeps it whole is preferred to one that half collapses. Each rival phase is clamped to the same plane, in the lowest of the orientations that fit it best. The polar phase has the film's named orientation, and is listed again in its own lowest one, which is the fair match for its rivals. Lattices are in the first one's axes. The orientations that are tried follow the pure phase's shape and symmetry, so with dopants or vacancies an untried one can lie lower. The other methods keep the main one's orientations, which needn't be their lowest, as the functionals differ in how far they favour a denser one. A phase that wasn't found may last in an orientation that fits less well. Two cells' levels are lined up by the mean electrostatic potential at their O atoms. There is no vibrational, surface or interface energy.", "known_errors": ["The checks against measurements give mean differences, for r²SCAN+rVV10 unless another method is named. Our marks were set beforehand. A value's is in brackets, and changes between compositions or stresses have to be within 50% of their size, with 80% going the right way.", "The polar phase's lattice constants, against measured ones of HfO2 with Ce, Y or Zr and of ZrO2: 0.6% off on 16 values (mark 1%). This met our marks.", "The HSE06 gap, against a film of Hf0.5Zr0.5O2: 6% too high on 1 value (mark 10%). This met our marks.", "The tetragonal phase's energy over the monoclinic's at 0 K, against the heats of that change in hot HfO2 and ZrO2: 28% too high on 2 values (mark 30%); the change is 98% off. This missed our marks.", "Whether the dopants with which one lab found a high remanent polarisation (Y, La, Sr, Ba, Nd, Sm and Er) favour polar over monoclinic HfO2, at 6.25%, more than those with a low one (Al, Ga, In, Mg, Co and Ni): 42 of 42 pairs go the right way. This met our marks. The order within either group wasn't tested.", "Which way HfO2's phases move with more Y, Sr, Ba, Mg or Ce, against experiment: 5 of 6 go the right way. This met our marks. The wrong one is Mg's.", "Other dopants weren't checked, nor the effects of vacancies or strain.", "VASP's r²SCAN+rVV10 differs by 6% on 23 energies (of 36 meV per formula unit on average).", "In undoped crystals, on 33 energies (of 47 meV per formula unit on average), the differences from the RPA are 6% for r²SCAN+rVV10, 33% for r²SCAN, 13% for PBEsol, 35% for LDA and 50% for HSE06.", "A doped cell's stress-free phases are searched twice, the second time harder. So a lower form may remain.", "Another quasi-random arrangement of the dopants changed 84 energies between phases by 24% on average, and 28 meV per formula unit at most."], "energy_over_the_monoclinic_phase_meV_per_formula_unit": {"antipolar orthorhombic (Pbca)": {"r²SCAN+rVV10": 91.6, "r²SCAN": 116.1, "PBEsol": 105.7, "LDA": 87.9, "HSE06": 137.2, "methods_agree_on_the_sign": "yes"}, "best-oriented polar": {"r²SCAN+rVV10": 64.3, "r²SCAN": 76.5, "PBEsol": 82.7, "LDA": 74.1, "HSE06": 91.8, "methods_agree_on_the_sign": "yes"}}, "lowest_of_these": {"r²SCAN+rVV10": "monoclinic", "r²SCAN": "monoclinic", "PBEsol": "monoclinic", "LDA": "monoclinic", "HSE06": "monoclinic"}, "phases": {"polar orthorhombic (Pca2₁)": {"search": "PET-MAD relaxed 17 starts, of which 5 kept this phase, and r²SCAN+rVV10 refined 2.", "not_found": "In r²SCAN+rVV10 it relaxed to a structure nearer to the monoclinic phase. It ended 0.15 Å rms from the pure monoclinic phase, with 0 atoms over 0.7 Å from its sites, and 19% of the way to the Pbcn phase. That end lies at +35.6 meV per formula unit from the monoclinic phase."}, "monoclinic (P2₁/c)": {"search": "PET-MAD relaxed 18 starts, of which 18 kept this phase, and r²SCAN+rVV10 refined 2.", "r²SCAN+rVV10": {"a_b_c_A": [5.414, 5.195, 5.102], "angles_deg": [90.2, 99.5, 90.0], "volume_per_cation_site_A3": 35.39, "by_element": {"Al": {"coordination": 5.0, "bond_A": 1.914, "bader_charge_e": 2.59}, "Zr": {"coordination": 6.4, "bond_A": 2.136, "bader_charge_e": 2.68}, "O": {"coordination": 3.2, "bond_A": 2.122, "bader_charge_e": -1.36}}, "mean_stress_in_the_plane_GPa": 4.0}, "r²SCAN": {"a_b_c_A": [5.434, 5.206, 5.117], "angles_deg": [90.3, 99.6, 90.0]}, "PBEsol": {"a_b_c_A": [5.398, 5.184, 5.096], "angles_deg": [90.2, 99.8, 90.0]}, "LDA": {"a_b_c_A": [5.345, 5.15, 5.054], "angles_deg": [90.2, 99.8, 90.0]}, "gap_eV": {"r²SCAN+rVV10": 4.18, "r²SCAN": 4.21, "PBEsol": 3.63, "LDA": 3.59, "HSE06": 5.26}, "lowest_sites_found": [{"what": "anion vacancy", "bonded_sites": ["Al", "Zr", "Zr"], "nearest_dopant_A": 2.1}]}, "antipolar orthorhombic (Pbca)": {"search": "PET-MAD relaxed 17 starts, of which 17 kept this phase, and r²SCAN+rVV10 refined 2.", "r²SCAN+rVV10": {"a_b_c_A": [5.414, 5.195, 4.893], "angles_deg": [89.5, 89.5, 90.0], "volume_per_cation_site_A3": 34.4, "by_element": {"Al": {"coordination": 4.7, "bond_A": 1.919, "bader_charge_e": 2.58}, "Zr": {"coordination": 6.6, "bond_A": 2.163, "bader_charge_e": 2.68}, "O": {"coordination": 3.3, "bond_A": 2.142, "bader_charge_e": -1.36}}, "mean_stress_in_the_plane_GPa": 10.6}, "r²SCAN": {"a_b_c_A": [5.434, 5.206, 4.907], "angles_deg": [89.6, 89.5, 90.0]}, "PBEsol": {"a_b_c_A": [5.398, 5.184, 4.883], "angles_deg": [89.6, 89.5, 90.0]}, "LDA": {"a_b_c_A": [5.345, 5.15, 4.845], "angles_deg": [89.6, 89.5, 90.0]}, "gap_eV": {"r²SCAN+rVV10": 4.01, "r²SCAN": 4.02, "PBEsol": 3.5, "LDA": 3.5, "HSE06": 5.12}, "lowest_sites_found": [{"what": "anion vacancy", "bonded_sites": ["Al", "Zr", "Zr"], "nearest_dopant_A": 2.2}]}, "tetragonal (P4₂/nmc)": {"search": "PET-MAD relaxed 1 start, of which 0 kept this phase, and r²SCAN+rVV10 refined 1.", "not_found": "In r²SCAN+rVV10 it distorted past our own limits for counting it as that phase. It ended 0.52 Å rms from the pure tetragonal phase, with 4 atoms over 0.7 Å from its sites, and 19% of the way to the antipolar phase. That end lies at +46.2 meV per formula unit from the monoclinic phase."}, "best-oriented polar": {"search": "PET-MAD relaxed 18 starts, of which 18 kept this phase, and r²SCAN+rVV10 refined 2.", "r²SCAN+rVV10": {"a_b_c_A": [5.414, 5.195, 4.953], "angles_deg": [90.6, 90.0, 90.0], "volume_per_cation_site_A3": 34.83, "by_element": {"Al": {"coordination": 5.0, "bond_A": 1.906, "bader_charge_e": 2.59}, "Zr": {"coordination": 6.2, "bond_A": 2.14, "bader_charge_e": 2.69}, "O": {"coordination": 3.1, "bond_A": 2.122, "bader_charge_e": -1.36}}, "mean_stress_in_the_plane_GPa": 7.8}, "r²SCAN": {"a_b_c_A": [5.434, 5.206, 4.971], "angles_deg": [90.5, 90.1, 90.0]}, "PBEsol": {"a_b_c_A": [5.398, 5.184, 4.94], "angles_deg": [90.7, 90.1, 90.0]}, "LDA": {"a_b_c_A": [5.345, 5.15, 4.897], "angles_deg": [90.7, 90.1, 90.0]}, "gap_eV": {"r²SCAN+rVV10": 3.95, "r²SCAN": 4.0, "PBEsol": 3.53, "LDA": 3.51, "HSE06": 5.07}}, "non-polar orthorhombic (Pbcn)": {"not_found": "It wasn't found without stress, so it wasn't tried as a film."}}, "r²SCAN+rVV10_structure_of_the_polar_start's_end": {"cell_A": [[10.829, 0.0, 0.0], [0.0, 10.39, 0.0], [-1.586, -0.071, 10.069]], "fractional_positions": {"Al": "0.0239 0.0280 0.0233; 0.2141 0.4822 0.2621", "Zr": "0.0178 0.0220 0.5002; 0.9857 0.2705 0.2666; 0.9786 0.2651 0.7829; 0.0203 0.5268 0.0017; 0.0222 0.5190 0.4973; 0.9816 0.7744 0.2742; 0.9667 0.7732 0.7699; 0.2289 0.9763 0.2757; 0.2341 0.9908 0.7628; 0.2638 0.2320 0.0154; 0.2717 0.2363 0.4895; 0.2314 0.4730 0.7716; 0.2814 0.7142 0.0124; 0.2680 0.7200 0.4937; 0.5124 0.0201 0.0033; 0.5170 0.0200 0.5017; 0.4821 0.2738 0.2773; 0.4788 0.2685 0.7766; 0.5221 0.5155 0.9963; 0.5177 0.5150 0.5002; 0.4825 0.7676 0.2794; 0.4770 0.7710 0.7724; 0.7285 0.9803 0.2772; 0.7306 0.9856 0.7778; 0.7657 0.2263 0.0005; 0.7713 0.2290 0.5005; 0.7348 0.4769 0.2739; 0.7319 0.4788 0.7749; 0.7666 0.7305 0.0027; 0.7663 0.7256 0.4975", "O": "0.1865 0.0934 0.1147; 0.1098 0.1298 0.3652; 0.1940 0.0982 0.6050; 0.0990 0.1065 0.8794; 0.0557 0.4128 0.1664; 0.1531 0.3827 0.4011; 0.0559 0.4059 0.6686; 0.1380 0.3710 0.9113; 0.1987 0.5832 0.1128; 0.1095 0.6293 0.3590; 0.1928 0.5930 0.6102; 0.1135 0.6614 0.8780; 0.0549 0.9086 0.1596; 0.1368 0.8730 0.4118; 0.0621 0.9091 0.6849; 0.4373 0.1559 0.1119; 0.3609 0.1145 0.3639; 0.4398 0.1500 0.6134; 0.3541 0.1268 0.8681; 0.3010 0.3472 0.1857; 0.4120 0.3557 0.4339; 0.3062 0.3423 0.6669; 0.3878 0.3758 0.9151; 0.4482 0.6511 0.1107; 0.3517 0.5975 0.3614; 0.4436 0.6567 0.6047; 0.3634 0.6171 0.8630; 0.3049 0.8396 0.1669; 0.3879 0.8688 0.4126; 0.3052 0.8437 0.6636; 0.3749 0.8773 0.9130; 0.6881 0.0924 0.1098; 0.6106 0.1276 0.3644; 0.6921 0.0924 0.6061; 0.6023 0.1245 0.8666; 0.5589 0.4051 0.1666; 0.6476 0.3737 0.4115; 0.5567 0.4070 0.6728; 0.6391 0.3712 0.9132; 0.6961 0.5922 0.1061; 0.6103 0.6263 0.3630; 0.6944 0.5910 0.6072; 0.6107 0.6284 0.8623; 0.5520 0.9039 0.1692; 0.6375 0.8707 0.4130; 0.5537 0.9083 0.6704; 0.6385 0.8733 0.9149; 0.9425 0.1535 0.0973; 0.8627 0.1198 0.3632; 0.9449 0.1545 0.6103; 0.8399 0.1423 0.8471; 0.8092 0.3407 0.1674; 0.8977 0.3741 0.4100; 0.8090 0.3452 0.6658; 0.8896 0.3856 0.9132; 0.9432 0.6599 0.1075; 0.8609 0.6211 0.3613; 0.9422 0.6572 0.6052; 0.8596 0.6295 0.8627; 0.8040 0.8432 0.1707; 0.8890 0.8773 0.4171; 0.7985 0.8419 0.6695; 0.9109 0.9025 0.9146"}}, "run_times": ["one phase's search with PET-MAD, and its r²SCAN+rVV10 relaxations in our DFT code, 10 runs (95 atoms): 533 to 2,902 s each on 4 vCPUs (AMD EPYC).", "tighter r²SCAN+rVV10 relaxations of the phases in our DFT code, 4 runs (95 atoms): 55 to 114 s each on 8 vCPUs (AMD EPYC, Intel Xeon).", "one phase's r²SCAN+rVV10 relaxations in our DFT code as a clamped film, with starts and steps from PET-MAD, 5 runs (95 atoms): 198 to 744 s each on 8 vCPUs (AMD EPYC, Intel Xeon).", "r²SCAN+rVV10 single points in our DFT code, with a search for lower electronic states and Bader charges (95 atoms): 921 s on 8 vCPUs (Intel Xeon).", "the phases, bands and saddle relaxed again in r²SCAN, in our DFT code, with steps from PET-MAD (95 atoms): 196 s on 8 vCPUs (Intel Xeon).", "tighter r²SCAN relaxations of the phases in our DFT code (95 atoms): 288 s on 8 vCPUs (Intel Xeon).", "r²SCAN single points in our DFT code, with a search for lower electronic states (95 atoms): 326 s on 8 vCPUs (Intel Xeon).", "the phases, bands and saddle relaxed again in PBEsol, in our DFT code, with steps from PET-MAD (95 atoms): 158 s on 8 vCPUs (Intel Xeon).", "tighter PBEsol relaxations of the phases in our DFT code (95 atoms): 180 s on 8 vCPUs (Intel Xeon).", "PBEsol single points in our DFT code, with a search for lower electronic states (95 atoms): 49 s on 8 vCPUs (AMD EPYC).", "the phases, bands and saddle relaxed again in LDA, in our DFT code, with steps from PET-MAD (95 atoms): 206 s on 8 vCPUs (Intel Xeon).", "tighter LDA relaxations of the phases in our DFT code (95 atoms): 89 s on 8 vCPUs (Intel Xeon).", "LDA single points in our DFT code, with a search for lower electronic states (95 atoms): 35 s on 8 vCPUs (AMD EPYC).", "HSE06 single points in our DFT code, with a search for lower electronic states (95 atoms): 472 s on 16 vCPUs (AMD EPYC)."]}